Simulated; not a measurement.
{"formula": "K3Np2O5F2", "space_group": "Cmcm", "property": "relaxed structure and formation energy", "method": {"name": "r²SCAN+U (U = 1 eV on Np)", "program": "dft", "known_error": "On 18 oxides and halides of Np and Pu in our tests, each left out of the fit of its elements' energies, it missed measured formation enthalpies by 0.04 eV per atom on average, but, partly against estimated enthalpies, it put some halides 0.05 to 0.27 too low."}, "notes": ["A learned potential took the relaxation's first steps, and DFT finished it. No distortion of lower symmetry was looked for, except any that an order of spins or orbitals brings, so the crystal may be unstable against one.", "The values with spin–orbit coupling rest on a further run, with no atom moved and the spins started along c. All the others leave it out.", "The hull is built from a list of measured and predicted phases of these elements, in the same method. Most of those were relaxed by a learned potential and then loosely by DFT, which in a few left the potential's cell as it was.", "The energies of the metals with a U, and of O₂, F₂ and Cl₂, each have a shift that is fitted to measured formation enthalpies.", "In our tests on halides, partly against estimated enthalpies, the method favoured trivalent Np too much, by up to 0.25 eV per atom, which bears on the energy above the hull.", "A label such as K1 counts that element's sites, in the structure's order.", "The formation energy is relative to bcc K, Np's fitted energy, O₂'s fitted energy and F₂'s fitted energy.", "Our list of phases has no other structure of this formula, so none was compared.", "The moments on neptunium are the spins alone, without the orbital moment, which opposes the spin and is usually as large or larger. The real moments on neptunium, and their order, may be quite different, or they may vanish.", "Neptunium has no stable isotope, so this crystal is radioactive.", "The formation energy isn't corrected for spin–orbit coupling.", "In our tests on NpO₂ and PuO₂, the gap in r²SCAN+U was 0.9 to 1.4 eV too narrow (against the measured gaps in McCleskey et al., J. Appl. Phys. 113, 013515, 2013).", "With spin–orbit coupling a gap in r²SCAN+U is usually too narrow, so it needn't be nearer the real one than the gap without.", "r²SCAN+U can choose the wrong magnetic order, or give one to a crystal that really has none.", "With a U, an order of the f orbitals can distort a crystal far more than it really does."], "caution": "Some of these results are doubtful; see the notes after them.", "values": {"formation_energy_eV_per_atom": -3.061, "energy_above_hull_meV_per_atom": 70, "band_gap_eV": 1.82, "gap_is_direct": false, "least_direct_gap_eV": 1.92, "density_g_per_cm3": 5.6, "volume_Å3_per_atom": 17.51, "magnetic_order": "ferrimagnetic", "kind_of_order_is_decided_in_this_method": true, "net_moment_μB_per_formula_unit": 1.0, "band_gap_with_spin_orbit_eV": 1.58, "dimensions_of_bonding": 3, "is_polar": false, "nearest_neighbours_Å": {"Np–O": 2.09, "Np–F": 2.33, "K–F": 2.58, "K–O": 2.9}, "neighbours": {"K1 and K3": "5 F (1 at 2.58 to 2.60 and 4 at 3.05 to 3.07 Å) and 4 O at 2.90 to 2.92 Å", "K2": "12 O at 3.04 to 3.15 Å [KO₁₂ cuboctahedron]", "Np1": "5 O (4 at 2.09 and 1 at 2.19 Å) and 1 F at 2.34 Å [NpO₅F octahedron]", "Np2": "5 O (1 at 2.15 and 4 at 2.23 Å) and 1 F at 2.33 Å [NpO₅F octahedron, angles 87 to 93°]", "O1 and O2": "2 Np at 2.09 to 2.23 Å (174 to 180° apart) and 4 K at 2.90 to 3.15 Å", "F1 and F2": "1 Np at 2.33 to 2.34 Å and 5 K (1 at 2.58 to 2.60 and 4 at 3.05 to 3.07 Å)"}, "shortest_distances_of_other_pairs_Å": {"K–Np": 3.67}, "lowest_mixture_of_other_formulas": [{"formula": "NpO2", "space_group": "Fm-3m", "share_of_atoms": 0.375, "formation_energy_eV_per_atom": -3.662, "structure_is_from": "the Materials Project"}, {"formula": "KF", "space_group": "Fm-3m", "share_of_atoms": 0.333, "formation_energy_eV_per_atom": -2.939, "structure_is_from": "the Materials Project"}, {"formula": "K2NpO4", "space_group": "I4/mmm", "share_of_atoms": 0.292, "formation_energy_eV_per_atom": -2.67, "structure_is_from": "the Materials Project"}], "energy_above_that_mixture_meV_per_atom": 70}, "structure": {"cell": {"a": 6.073, "b": 22.672, "c": 6.106}, "sites": [["K", "4c", 0, 0.0626, 0.25], ["K", "4c", 0, 0.2504, 0.25], ["K", "4c", 0, 0.4369, 0.25], ["Np", "4c", 0, 0.6539, 0.25], ["Np", "4c", 0, 0.845, 0.25], ["O", "4c", 0, 0.7503, 0.25], ["O", "16h", 0.2411, 0.3506, 0.507], ["F", "4c", 0, 0.5505, 0.25], ["F", "4c", 0, 0.9478, 0.25]], "relaxed_in": "r²SCAN+U (U = 1 eV on Np)", "before_relaxation": {"source": "a calculated one from the Alexandria database", "space_group": "I4/mmm", "cell": {"a": 4.308, "c": 22.814}, "sites": [["K", "2a", 0, 0, 0], ["K", "4e", 0, 0, 0.1869], ["Np", "4e", 0, 0, 0.4056], ["O", "2b", 0, 0, 0.5], ["O", "8g", 0, 0.5, 0.0988], ["F", "4e", 0, 0, 0.3026]]}}, "notes_on_the_results": {"notes": ["The crystal's relaxation began in space group I4/mmm with 12 atoms in the primitive cell, and didn't keep that symmetry.", "Through its 5 O and 1 F, each Np shares corners with 5 Np (Np–O–Np 174 to 180°). That count leaves out K.", "Occupations of the f shells' natural orbitals, out of 1 for each spin, with U = 1 eV on Np: Np2, majority 0.99 × 3, 0.14 × 2, 0.12, 0.00 and minority 0.10 × 2, 0.09, 0.04 × 3, 0.00; Np1, majority 1.00, 0.99, 0.33, 0.29, 0.12 × 2, 0.08 and minority 0.20 × 2, 0.12, 0.10, 0.08, 0.06, 0.00. These 5f orbitals are found without spin–orbit coupling, which would mix them, so the real states are combinations of them.", "The electrons with a U may settle in several states, and this is the lowest that a search found in this cell. The orbitals with a U have less symmetry than the starting structure, and the atoms were free to follow.", "The band gap runs from the top of the valence bands at the zone-boundary point k = (0, 1, 0.5) in the majority spin to the bottom of the conduction bands at the zone-boundary point k = (0.5, 0.5, 0) in the other. The least direct gap within one spin lies at a point near k = (0, 0.95, 0.3). Here k is in the reciprocal axes of the conventional cell."]}, "run_times": {"relaxation_and_ground_state": ["The learned potential PET-OMat, first guess at the structure, which DFT may not use (12 atoms): 8 s on 4 vCPUs (AMD EPYC).", "r²SCAN+U single point, 11 runs: from 27 s (12 atoms, 40 k-points, spin-polarised) to 2.5 min (24 atoms, 15 k-points, spin-polarised, light settings) on 4 vCPUs, summing to 15 min.", "r²SCAN+U single point, 13 runs (spin-polarised, light settings): from 31 s (12 atoms, 128 k-points) to 5.2 min (24 atoms, 72 k-points) on 16 vCPUs (Intel Xeon), summing to 29 min.", "r²SCAN+U search for the lowest filling of the orbitals, 3 runs (spin-polarised, light settings): from 3.0 min (24 atoms, 9 k-points) to 5.8 min (12 atoms, 25 k-points) on 4 vCPUs (Intel Xeon), summing to 13 min.", "r²SCAN+U relaxation, 12 runs (spin-polarised): from 3.3 min (12 atoms, 200 k-points, 5 steps) to 21 min (24 atoms, 48 k-points, 17 steps) on 16 vCPUs (Intel Xeon), summing to 89 min.", "r²SCAN+U single point with band energies, 3 runs (24 atoms, spin-polarised): from 90 s (20 k-points, bands at 20 k-points) to 3.4 min (100 k-points, bands at 78 k-points) on 16 vCPUs (Intel Xeon), summing to 7.7 min.", "r²SCAN+U+SOC single point with band energies, 2 runs (24 atoms, 20 k-points): 5.0 min (bands at 20 k-points) and 31 min (with a search for the band edges over many further k-points) on 16 vCPUs (Intel Xeon).", "Together these used 45 vCPU-hours."]}}